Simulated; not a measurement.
{"formula": "SbTe2", "space_group": "Cmce", "property": "optical response and colour of a metal", "method": {"name": "r²SCAN+rVV10", "program": "dft", "known_error": "In our tests on 21 metals, its reflectance near 633 nm missed the measured one by 4 percentage points in the median, but by 19 to 28 in copper, TiN and AuAl₂, and in an earlier test by 38 in VN."}, "notes": ["The spectrum is that of independent particles, without local fields or spin–orbit coupling. The free electrons' damping isn't calculated, but taken as 0.1 eV. The transitions between bands are smeared by 0.1 eV, and their lifetimes, which would smooth peaks and dips, are left out.", "A reflectance is a flat surface's at normal incidence, and the colour is that of its mirror reflection in daylight. They and ε are means over polarisations. The film is free-standing and has that mean ε, and the sunlight is AM1.5G. The sphere is far smaller than the wavelength, and a value for a range is a mean over photon energy. The dip is the lowest clear local minimum from 390 to 750 nm, and its place is only rough.", "Local fields would change ε most for light polarised perpendicular to its layers.", "The lowest plasmon is taken as the first energy at which ε₁ rises through zero with an ε₂ under 2, or under 5 if that zero is sharp. The strongest peak of energy loss can lie far higher. Over 8 eV ε₁ often grazes zero, so the plasmon can be many eV wide, and another zero could have counted. Its energy hasn't been tested against measurement."], "values": {"unscreened_plasma_energy_of_free_electrons_eV": 5.1, "least_unscreened_plasma_energy_over_polarisations_eV": 2.72, "polarisation_of_plasmon_and_onset": "along c", "lowest_plasmon_eV": 16.72, "interband_onset_eV": null, "reflectance_percent": {"450 nm": 59, "550 nm": 61, "633 nm": 62, "650 nm": 62}, "permittivity_at_633_nm": {"ε1": -7.8, "ε2": 27}, "dip_in_reflectance": {"wavelength_nm": 420, "reflectance_percent": 57}, "interband_ε2": {"0.5 eV": 36, "0.75 eV": 23, "1 eV": 18, "1.25 eV": 20, "1.5 eV": 28, "2 eV": 25, "3 eV": 18, "5 eV": 3.9}, "plasmonic_quality_−ε1/ε2_at_633_nm": 0.29, "colour_CIELAB": {"L*": 82, "a*": -1, "b*": 2, "C*": 2}, "sunlight_absorbed_by_an_opaque_piece_percent": 40, "daylight_through_a_10_nm_film_percent": 19, "width_of_hyperbolic_range_eV": 0.02, "absorption_of_a_small_sphere_in_water_um2_per_um3": {"400 to 700 nm": 9.9, "700 to 1350 nm": 4.1}, "mean_interband_ε2_from_800_to_2500_nm": 23}, "structure": {"cell": {"a": 4.493, "b": 6.891, "c": 12.194}, "sites": [["Sb", "4a", 0, 0, 0], ["Te", "8f", 0, 0.1434, 0.3529]], "relaxed_in": "r²SCAN+rVV10", "starting_structure": "a calculated one from the Alexandria database"}, "ground_state": {"method": "r²SCAN+rVV10", "program": "dft", "energy_above_hull_meV_per_atom": 68, "magnetic_order": "none"}, "notes_on_the_results": {"notes": ["The free electrons' plasma energy is 5.10 eV (5.9 along a, 2.7 along b and 6.0 along c). The plasmon is given for light polarised along c, where the crystal conducts best. That polarisation's ε₁ first rises through zero at 1.17 eV, but with an ε₂ of 26 that is too damped to count as a plasmon. The lowest zero that is sharp, or has little loss, is the plasmon at 16.72 eV.", "Up to 8 eV, the mean ε₂ of the transitions between bands has local peaks of 41 at 1.7 eV and 23 at 3.2 eV. For light polarised along c, the ε₂ of the transitions between bands is already over 1 at 0.3 eV, the lowest energy that is looked at, so no onset is given. A clear window, in which it stays under 1 just above the plasmon, is looked for only where the plasmon lies under 5 eV.", "At 633 nm, by axis, ε is −24 + 42i along a, 15 + 12i along b and −14 + 25i along c. Depending on the polarisation, it reflects 75% along a, 42% along b and 69% along c, a contrast of 33 points.", "Between 0.5 and 5 eV, a small sphere of it in water absorbs with its most prominent peak at 1.16 eV, where its cross-section for each volume is 5.2 μm² per μm³ and ε is −3.1 + 16i for the polarisation that absorbs most. By 5 eV that cross-section has risen further, to 132. The sphere's plasmon needs ε₁ near −3.5 and a small ε₂.", "From 1.66 eV to 3.29 eV, ε₁ is negative for one polarisation and positive for another, and that is the widest of several such stretches. But to count as hyperbolic it has to be larger in size than ε₂ in both, and no such range is 0.05 eV wide. Within that stretch it comes nearest at 2.31 eV, where ε is −19 + 24i along a, 15 + 19i along b and −6.7 + 22i along c."]}, "run_times": {"this_property": ["r²SCAN+rVV10 single point with independent-particle optics (6 atoms, 384 k-points, 192-point k-mesh for the optics, 100 bands, k·p interpolation between the k-points): 97 s on 4 vCPUs (AMD EPYC)."]}}